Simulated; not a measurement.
{"formula": "C7H12N12O4S", "space_group": "P-1", "property": "refractive index and optical absorption", "method": {"name": "r²SCAN+rVV10 by independent particles, moved to HSE06's gap, without excitons, local fields, phonons or spin–orbit coupling", "program": "dft", "known_error": "In our tests on three crystals of molecules or rare-gas atoms the refractive index was 6 to 9% too high, partly because their relaxed cells are denser than the measured ones."}, "notes": ["Local fields, which are strong in a molecule or a molecular ion, would lower the index most along its bonds, and can halve the birefringence, though they hardly changed a carbonate's.", "The onsets rest on HSE06's gap, which is too narrow in such crystals, and leave out excitons, which lower a real edge and so take back much of that error, or reverse it. In our two tests, that gap lay 0.3 and 0.4 eV above the measured edge of absorption.", "Coordinates of k are in the reciprocal axes of the conventional cell.", "The remaining notes are on the crystal's structure and ground state.", "In a crystal of molecules, the gap in r²SCAN+rVV10 was typically 35 to 45% narrower than by G₀W₀ in our tests."], "caution": "Some of these results are doubtful; see the notes after them.", "structure": {"cell": {"a": 7.162, "b": 7.681, "c": 13.054, "alpha": 81.56, "beta": 86.93, "gamma": 78.13}, "sites": [["C", "2i", 0.0037, 0.2487, 0.0244], ["C", "2i", 0.0481, 0.7503, 0.0802], ["C", "2i", 0.0754, 0.8046, 0.8805], ["C", "2i", 0.179, 0.3047, 0.1466], ["C", "2i", 0.2053, 0.5321, 0.5502], ["C", "2i", 0.2366, 0.8877, 0.8551], ["C", "2i", 0.3294, 0.8233, 0.4487], ["H", "2i", 0.0117, 0.208, 0.2735], ["H", "2i", 0.0985, 0.4813, 0.6023], ["H", "2i", 0.2193, 0.4701, 0.4793], ["H", "2i", 0.2556, 0.365, 0.9887], ["H", "2i", 0.2519, 0.9151, 0.6889], ["H", "2i", 0.3019, 0.8614, 0.0713], ["H", "2i", 0.2988, 0.968, 0.4241], ["H", "2i", 0.3418, 0.5094, 0.5876], ["H", "2i", 0.3509, 0.4163, 0.835], ["H", "2i", 0.3565, 0.7551, 0.3803], ["H", "2i", 0.4478, 0.7827, 0.5021], ["H", "2i", 0.4926, 0.5112, 0.8804], ["O", "2i", 0.1106, 0.8535, 0.6145], ["O", "2i", 0.2262, 0.2888, 0.3457], ["O", "2i", 0.3901, 0.4446, 0.8992], ["O", "2i", 0.4717, 0.4155, 0.3119], ["N", "2i", 0.036, 0.2308, 0.1939], ["N", "2i", 0.0445, 0.711, 0.2455], ["N", "2i", 0.0491, 0.3106, 0.8371], ["N", "2i", 0.1607, 0.3148, 0.0437], ["N", "2i", 0.1918, 0.7813, 0.2168], ["N", "2i", 0.1968, 0.8066, 0.1135], ["N", "2i", 0.3003, 0.9384, 0.7592], ["N", "2i", 0.3219, 0.3678, 0.1809], ["N", "2i", 0.3379, 0.356, 0.2835], ["N", "2i", 0.3437, 0.9359, 0.922], ["N", "2i", 0.4468, 0.0184, 0.7663], ["N", "2i", 0.4714, 0.016, 0.8642], ["S", "2i", 0.1203, 0.7683, 0.5149]], "relaxed_in": "r²SCAN+rVV10", "starting_structure": "a measured one from the Crystallography Open Database"}, "values": {"refractive_index_at_long_wavelengths": 1.8, "electronic_permittivity": 3.23, "refractive_index_at_589_nm": 1.86, "refractive_index_at_589_nm_by_polarisation": {"at 38° from b": 1.52, "at 37° from a": 1.99, "at 22° from c": 2.04}, "birefringence_at_long_wavelengths": 0.448, "birefringence_at_589_nm": 0.53, "abbe_number": 14, "onset_of_direct_absorption_at_1_per_μm_eV": 3.64, "onset_above_band_gap_eV": 0.08, "onset_of_direct_absorption_at_10_per_μm_eV": 3.71, "direct_absorption_at_589_nm_per_μm": 0, "efficiency_of_an_ideal_solar_cell_0.5_μm_thick_by_direct_absorption_percent": 0.8}, "ground_state": {"method": "r²SCAN+rVV10", "program": "dft", "energy_above_hull_meV_per_atom": 336, "magnetic_order": "none"}, "notes_on_the_results": {"notes": ["Every transition is moved up by 0.85 eV, which makes the least direct gap 3.62 eV, as in HSE06. The band gap in HSE06 is 3.55 eV, and without phonons nothing is absorbed between the two.", "The transition across r²SCAN+rVV10's least direct gap, at the zone-boundary point k = (0, 0.5, 0.5), is weak: its Kane energy 2|p|²/m is 0.01 eV, as a mean over polarisations. The first transition at that point whose mean Kane energy is 1 eV or more lies 0.54 eV higher. But absorption is strong just above that gap, so the transition across the least direct gap doesn't describe the edge.", "Some polarisation reaches 1 per μm at 3.62 eV, but from 4.55 to 5.03 eV none does, and only at 5.19 eV do they all. The first polarisation lies at 21° from c and the last at 41° from b, 78° apart. In between, the strongest absorption falls back to 0.03 per μm, at 4.76 eV.", "Up to 11 eV, the mean ε₂, smoothed by 0.1 eV, has 5 peaks, of which the lowest in energy and the most prominent are 5.4 at 4.1 eV, 2.4 at 5.9 eV, 2.5 at 8.0 eV and 1.9 at 9.1 eV.", "A weaker band lies below the main absorption, and the onset at 1 per μm may be either's."]}, "run_times": {"this_property": ["HSE06 single point with band energies (72 atoms, 18 k-points, bands at 7 k-points): 83 s on 32 vCPUs (Intel Xeon).", "r²SCAN+rVV10 single point with independent-particle optics (72 atoms, 32 k-points, 16-point k-mesh for the optics, 301 bands, k·p interpolation between the k-points): 99 s on 16 vCPUs (Intel Xeon).", "r²SCAN+rVV10 single point with independent-particle optics (72 atoms, 32 k-points, 1 k-point for the optics, 100 empty bands): 58 s on 16 vCPUs (Intel Xeon).", "Together these used 86 vCPU-minutes."]}}